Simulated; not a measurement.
{"formula": "Ag2ZnSiO4", "space_group": "I-4", "property": "vacancy", "of": {"defect": "Ag vacancy", "site": ["Ag", "2c", 0, 0.5, 0.25], "charge": 0}, "method": {"name": "r²SCAN supercell, relaxed in a fixed cell", "program": "dft", "known_error": "In 25 pure metals the vacancy's energy was 0.3 eV from the measured one on average and up to 1.1 eV off, and five vacancies other than O's in compounds with a gap were 0.2 to 1.1 eV too low; no alloy or metallic compound was checked, and of magnetic compounds only two oxides, whose O vacancies were 0.3 and 0.9 eV too high."}, "notes": ["It is in a supercell of 64 atoms that repeats every 10.0 Å.", "In the compound the chemical potential of Ag is at most its element's, and wherever it is lower, the vacancy costs less by as much.", "Only the neutral defect was calculated, though in a crystal with a gap a charged one may cost less.", "An element's sites are numbered in the order in which the structure lists them.", "The remaining notes are on the crystal's structure and ground state.", "r²SCAN puts Cu's and Ag's filled d levels too high, so such a compound's gap is typically 0.8 to 1.5 eV too narrow, and can close."], "caution": "Some of these results are doubtful; see the notes after them.", "structure": {"cell": {"a": 4.996, "c": 8.272}, "sites": [["Ag", "2a", 0, 0, 0], ["Ag", "2c", 0, 0.5, 0.25], ["Zn", "2b", 0, 0, 0.5], ["Si", "2d", 0, 0.5, 0.75], ["O", "8g", 0.1519, 0.2773, 0.6376]], "relaxed_in": "r²SCAN", "starting_structure": "a calculated one from the Alexandria database"}, "values": {"formation_energy_with_its_atom_put_in_its_element_eV": 0.99, "the_same_with_no_atom_moved_eV": 1.28, "element_as": "fcc Ag (space group Fm-3m)", "change_of_net_moment_muB": 0.9}, "ground_state": {"method": "r²SCAN", "program": "dft", "energy_above_hull_meV_per_atom": 14, "magnetic_order": "none"}, "notes_on_the_results": {"notes": ["Of the sites that DFT relaxed, the cheapest is Ag2.", "Relaxing moves the nearest atoms: 4 O by 0.15 Å outwards.", "The crystal's gap in r²SCAN is 0.89 eV, and the vacancy leaves 1.0 holes in the valence band or near it.", "Many real oxides, nitrides and halides trap a hole on one or two anions beside a cation's vacancy, and a functional without exact exchange tends to spread it. So such a vacancy's empty levels may lie much deeper in the gap, and nothing here shows that it is a shallow acceptor.", "One Ag lies 7.1 Å away, about as far as the supercell reaches, yet its bond to one O, which is 5.0 Å from the defect, goes from 2.41 to 2.30 Å. So the distortion may be that of the defect and its copies together, and a lone one's may differ. A learned potential (PET-OMat) gave DFT its first guesses, and found no other low minimum by pushing the atoms around this vacancy. Also relaxed: Ag1, 0.15 eV higher (its largest move is Ag's 0.18 Å)."]}, "run_times": {"this_property": ["The learned potential PET-OMat, relaxations of a supercell with a vacancy (63 atoms, 2 defect positions): 71 s on 16 vCPUs (AMD EPYC).", "r²SCAN relaxation in a fixed cell, 4 runs (16 k-points): from 22 s (64 atoms, 5 steps) to 80 s (63 atoms, spin-polarised, 5 steps) on 16 vCPUs (Intel Xeon), summing to 3.1 min.", "r²SCAN single point, 8 runs (63 atoms): from 25 s (16 k-points, spin-polarised) to 1.8 min (4×4×4 k-mesh, spin-polarised) on 16 vCPUs (Intel Xeon), summing to 6.1 min.", "r²SCAN single point, 2 runs (8 atoms): 9 s (128 k-points) and 22 s (8×8×8 k-mesh) on 4 vCPUs (Intel Xeon).", "Together these used 2.8 vCPU-hours.", "Its runs, timed or not, include those on the perfect crystal, but not any shared ones behind its element's energy."]}}